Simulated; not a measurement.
{"material": "amorphous Zr₀.₈Ca₀.₂O₁.₈ on 4H-SiC", "family": "amorphous insulators on GaN and silicon carbide", "design": {"channel": "4H-SiC", "host": "Zr", "guest": "Ca", "share": 0.2, "nitrogen": 0}, "what": "one periodic stack of amorphous Zr₀.₈Ca₀.₂O₁.₈ and 4H-SiC(0001), with two interfaces", "formula": "Ca7Zr28C120H24O75Si120", "method": "Quenched from the melt with the learned potential PET-MAD, and partly relaxed in r²SCAN with the channel's inner planes held. The barriers use this stack's line-up, HSE06 edges for the channel, and dielectric-dependent PBE0 edges for the vibrating glass. The channel is two mirrored halves, whose backs are capped with hydrogen and face each other across a gap.", "check_against_measurements": {"summary": "Barriers for holes were compared with 18 photoemission values from three groups, mostly of simple oxides on GaN. A change of insulator within one group's values was 0.63 eV off, against 1.03 eV for predicting no change, but among the metal oxides alone it was hardly better than predicting no change. Barriers for electrons failed the same check (1.6 eV off, no better than no change), and oxynitrides, the interface's own dipole and the other properties are unchecked.", "properties": {"barrier for holes": {"bar": "missed, with an error in a change of 0.63 eV, where 0.5 was allowed and predicting no change gives 1.03", "least_change_taken_as_resolved": "0.65 eV"}}, "failed": {"barrier for electrons": "an error in a change of 1.63 eV, against a bar of 0.50 and 1.60 for predicting no change"}}, "known_limit": "Against 12 measured cases on GaN and SiC, ten of this method's conduction edges were within about 0.8 eV, as often high as low. MgO's was about 3 eV too low, and that of an oxide of Al and Ti 1.5 eV too high. So a change in the barrier for electrons between insulators was no better than predicting none.", "caveats": ["By our own rule, a cell is partly crystallised if its cations' strongest Bragg peak is over half a perfect crystal's. Glassy ones have 0.15 to 0.4 of it, and some lie between.", "The hybrid's gaps of these glasses can miss those of real films by about 2 eV either way. Silica's is 9.9 eV against a measured 8.9 (Afanas'ev and Stesmans, 2000), and MgO's barriers on GaN are 2.3 eV for holes and 0.1 for electrons, against a measured 1.2 and 2.8 (Supardan and colleagues, 2019)."], "quench_ps": 13.8, "partly_crystallised": false, "strongest_bragg_peak_of_the_cations": 0.416, "barriers_ev": {"electrons": 0.555, "holes": 2.126}, "r2scan_gap_at_one_k_point_ev": 2.96, "largest_force_left_ev_angstrom": 0.038, "structure_from_learned_potential": {"lattice_angstrom": [[9.228, 5.328, 0.0], [-9.228, 5.328, 0.0], [0.0, 0.0, 44.507]], "sites_fractional": [["Si", 0.9962, 0.4974, 0.6147], ["Si", 0.1708, 0.835, 0.6142], ["Si", 0.0003, 0.9974, 0.6168], ["Si", 0.1634, 0.3315, 0.6167], ["Si", 0.3334, 0.6666, 0.6167], ["Si", 0.3317, 0.1681, 0.6174], ["Si", 0.5008, 0.4962, 0.6172], ["Si", 0.6672, 0.824, 0.6182], ["Si", 0.5018, 0.002, 0.6171], ["Si", 0.6652, 0.3322, 0.6148], ["Si", 0.8394, 0.6673, 0.6153], ["Si", 0.8294, 0.1671, 0.6156], ["C", 0.1666, 0.6644, 0.6016], ["C", 0.3358, 0.0036, 0.602], ["C", 0.1643, 0.1657, 0.6026], ["C", 0.3334, 0.4981, 0.6034], ["C", 0.502, 0.8314, 0.6033], ["C", 0.498, 0.3317, 0.602], ["C", 0.6678, 0.6616, 0.6024], ["C", 0.8317, 0.9974, 0.6037], ["C", 0.6664, 0.1669, 0.601], ["C", 0.8328, 0.4995, 0.601], ["C", 0.0019, 0.8345, 0.6013], ["C", 0.999, 0.3317, 0.6016], ["Si", 0.167, 0.6662, 0.5591], ["Si", 0.3342, 0.0014, 0.5596], ["Si", 0.1661, 0.1663, 0.5597], ["Si", 0.3335, 0.4996, 0.5599], ["Si", 0.5005, 0.833, 0.5601], ["Si", 0.4993, 0.333, 0.5594], ["Si", 0.6664, 0.6655, 0.5596], ["Si", 0.8326, 0.9993, 0.56], ["Si", 0.6664, 0.1665, 0.5591], ["Si", 0.8331, 0.5, 0.5588], ["Si", 0.0002, 0.834, 0.559], ["Si", 0.9999, 0.3329, 0.5591], ["C", 0.1667, 0.5, 0.5451], ["C", 0.3333, 0.8333, 0.5451], ["C", 0.1667, 1.0, 0.5451], ["C", 0.3333, 0.3333, 0.5451], ["C", 0.5, 0.6667, 0.5451], ["C", 0.5, 0.1667, 0.5451], ["C", 0.6667, 0.5, 0.5451], ["C", 0.8333, 0.8333, 0.5451], ["C", 0.6667, 1.0, 0.5451], ["C", 0.8333, 0.3333, 0.5451], ["C", 0.0, 0.6667, 0.5451], ["C", 0.0, 0.1667, 0.5451], ["Si", 0.1667, 0.5, 0.5026], ["Si", 0.3333, 0.8333, 0.5026], ["Si", 0.1667, 1.0, 0.5026], ["Si", 0.3333, 0.3333, 0.5026], ["Si", 0.5, 0.6667, 0.5026], ["Si", 0.5, 0.1667, 0.5026], ["Si", 0.6667, 0.5, 0.5026], ["Si", 0.8333, 0.8333, 0.5026], ["Si", 0.6667, 1.0, 0.5026], ["Si", 0.8333, 0.3333, 0.5026], ["Si", 0.0, 0.6667, 0.5026], ["Si", 0.0, 0.1667, 0.5026], ["C", 0.1667, 0.6667, 0.4884], ["C", 0.3333, 0.0, 0.4884], ["C", 0.1667, 0.1667, 0.4884], ["C", 0.3333, 0.5, 0.4884], ["C", 0.5, 0.8333, 0.4884], ["C", 0.5, 0.3333, 0.4884], ["C", 0.6667, 0.6667, 0.4884], ["C", 0.8333, 0.0, 0.4884], ["C", 0.6667, 0.1667, 0.4884], ["C", 0.8333, 0.5, 0.4884], ["C", 0.0, 0.8333, 0.4884], ["C", 0.0, 0.3333, 0.4884], ["Si", 0.1667, 0.6667, 0.446], ["Si", 0.3333, 0.0, 0.446], ["Si", 0.1667, 0.1667, 0.446], ["Si", 0.3333, 0.5, 0.446], ["Si", 0.5, 0.8333, 0.446], ["Si", 0.5, 0.3333, 0.446], ["Si", 0.6667, 0.6667, 0.446], ["Si", 0.8333, 0.0, 0.446], ["Si", 0.6667, 0.1667, 0.446], ["Si", 0.8333, 0.5, 0.446], ["Si", 0.0, 0.8333, 0.446], ["Si", 0.0, 0.3333, 0.446], ["C", 1.0, 0.5, 0.432], ["C", 0.1667, 0.8333, 0.432], ["C", 0.0, 0.0, 0.432], ["C", 0.1667, 0.3333, 0.432], ["C", 0.3333, 0.6667, 0.432], ["C", 0.3333, 0.1667, 0.432], ["C", 0.5, 0.5, 0.432], ["C", 0.6667, 0.8333, 0.432], ["C", 0.5, 1.0, 0.432], ["C", 0.6667, 0.3333, 0.432], ["C", 0.8333, 0.6667, 0.432], ["C", 0.8333, 0.1667, 0.432], ["Si", 1.0, 0.5, 0.3894], ["Si", 0.1667, 0.8333, 0.3894], ["Si", 0.0, 0.0, 0.3894], ["Si", 0.1667, 0.3333, 0.3894], ["Si", 0.3333, 0.6667, 0.3894], ["Si", 0.3333, 0.1667, 0.3894], ["Si", 0.5, 0.5, 0.3894], ["Si", 0.6667, 0.8333, 0.3894], ["Si", 0.5, 1.0, 0.3894], ["Si", 0.6667, 0.3333, 0.3894], ["Si", 0.8333, 0.6667, 0.3894], ["Si", 0.8333, 0.1667, 0.3894], ["C", 0.1667, 0.6667, 0.3753], ["C", 0.3333, 0.0, 0.3753], ["C", 0.1667, 0.1667, 0.3753], ["C", 0.3333, 0.5, 0.3753], ["C", 0.5, 0.8333, 0.3753], ["C", 0.5, 0.3333, 0.3753], ["C", 0.6667, 0.6667, 0.3753], ["C", 0.8333, 0.0, 0.3753], ["C", 0.6667, 0.1667, 0.3753], ["C", 0.8333, 0.5, 0.3753], ["C", 0.0, 0.8333, 0.3753], ["C", 0.0, 0.3333, 0.3753], ["H", 0.1667, 0.6667, 0.3512], ["H", 0.3333, 0.0, 0.3512], ["H", 0.1667, 0.1667, 0.3512], ["H", 0.3333, 0.5, 0.3512], ["H", 0.5, 0.8333, 0.3512], ["H", 0.5, 0.3333, 0.3512], ["H", 0.6667, 0.6667, 0.3512], ["H", 0.8333, 0.0, 0.3512], ["H", 0.6667, 0.1667, 0.3512], ["H", 0.8333, 0.5, 0.3512], ["H", 0.0, 0.8333, 0.3512], ["H", 0.0, 0.3333, 0.3512], ["Si", 0.9995, 0.5015, 0.0003], ["Si", 0.1647, 0.8329, 0.9994], ["Si", 0.0063, 0.0081, 0.9989], ["Si", 0.1646, 0.3369, 0.9998], ["Si", 0.3307, 0.6687, 0.9985], ["Si", 0.3335, 0.1689, 0.9998], ["Si", 0.5019, 0.4999, 0.9994], ["Si", 0.6671, 0.8408, 0.9968], ["Si", 0.4982, 0.0007, 0.0003], ["Si", 0.6647, 0.3318, 0.0004], ["Si", 0.8354, 0.6696, 0.0005], ["Si", 0.8317, 0.1684, 0.0002], ["C", 0.1648, 0.668, 0.014], ["C", 0.3312, 0.0004, 0.0134], ["C", 0.1696, 0.1722, 0.014], ["C", 0.3342, 0.5019, 0.013], ["C", 0.5003, 0.8351, 0.0132], ["C", 0.4995, 0.3334, 0.0142], ["C", 0.6675, 0.6717, 0.0124], ["C", 0.8349, 0.0025, 0.0127], ["C", 0.6652, 0.1664, 0.0143], ["C", 0.8322, 0.5009, 0.0141], ["C", 0.0009, 0.837, 0.0134], ["C", 0.9981, 0.3347, 0.0141], ["Si", 0.1664, 0.667, 0.0564], ["Si", 0.3327, 0.9998, 0.0564], ["Si", 0.1673, 0.1679, 0.0565], ["Si", 0.3336, 0.5003, 0.056], ["Si", 0.5004, 0.8335, 0.056], ["Si", 0.4996, 0.3333, 0.0566], ["Si", 0.6667, 0.6681, 0.0559], ["Si", 0.8333, 1.0, 0.0559], ["Si", 0.6664, 0.1664, 0.0567], ["Si", 0.8332, 0.5002, 0.0566], ["Si", 0.0002, 0.834, 0.0563], ["Si", 0.9997, 0.3335, 0.0566], ["C", 0.1667, 0.5, 0.0706], ["C", 0.3333, 0.8333, 0.0706], ["C", 0.1667, 1.0, 0.0706], ["C", 0.3333, 0.3333, 0.0706], ["C", 0.5, 0.6667, 0.0706], ["C", 0.5, 0.1667, 0.0706], ["C", 0.6667, 0.5, 0.0706], ["C", 0.8333, 0.8333, 0.0706], ["C", 0.6667, 1.0, 0.0706], ["C", 0.8333, 0.3333, 0.0706], ["C", 0.0, 0.6667, 0.0706], ["C", 0.0, 0.1667, 0.0706], ["Si", 0.1667, 0.5, 0.1131], ["Si", 0.3333, 0.8333, 0.1131], ["Si", 0.1667, 1.0, 0.1131], ["Si", 0.3333, 0.3333, 0.1131], ["Si", 0.5, 0.6667, 0.1131], ["Si", 0.5, 0.1667, 0.1131], ["Si", 0.6667, 0.5, 0.1131], ["Si", 0.8333, 0.8333, 0.1131], ["Si", 0.6667, 1.0, 0.1131], ["Si", 0.8333, 0.3333, 0.1131], ["Si", 0.0, 0.6667, 0.1131], ["Si", 0.0, 0.1667, 0.1131], ["C", 0.1667, 0.6667, 0.1273], ["C", 0.3333, 0.0, 0.1273], ["C", 0.1667, 0.1667, 0.1273], ["C", 0.3333, 0.5, 0.1273], ["C", 0.5, 0.8333, 0.1273], ["C", 0.5, 0.3333, 0.1273], ["C", 0.6667, 0.6667, 0.1273], ["C", 0.8333, 0.0, 0.1273], ["C", 0.6667, 0.1667, 0.1273], ["C", 0.8333, 0.5, 0.1273], ["C", 0.0, 0.8333, 0.1273], ["C", 0.0, 0.3333, 0.1273], ["Si", 0.1667, 0.6667, 0.1697], ["Si", 0.3333, 0.0, 0.1697], ["Si", 0.1667, 0.1667, 0.1697], ["Si", 0.3333, 0.5, 0.1697], ["Si", 0.5, 0.8333, 0.1697], ["Si", 0.5, 0.3333, 0.1697], ["Si", 0.6667, 0.6667, 0.1697], ["Si", 0.8333, 0.0, 0.1697], ["Si", 0.6667, 0.1667, 0.1697], ["Si", 0.8333, 0.5, 0.1697], ["Si", 0.0, 0.8333, 0.1697], ["Si", 0.0, 0.3333, 0.1697], ["C", 1.0, 0.5, 0.1837], ["C", 0.1667, 0.8333, 0.1837], ["C", 0.0, 0.0, 0.1837], ["C", 0.1667, 0.3333, 0.1837], ["C", 0.3333, 0.6667, 0.1837], ["C", 0.3333, 0.1667, 0.1837], ["C", 0.5, 0.5, 0.1837], ["C", 0.6667, 0.8333, 0.1837], ["C", 0.5, 1.0, 0.1837], ["C", 0.6667, 0.3333, 0.1837], ["C", 0.8333, 0.6667, 0.1837], ["C", 0.8333, 0.1667, 0.1837], ["Si", 1.0, 0.5, 0.2263], ["Si", 0.1667, 0.8333, 0.2263], ["Si", 0.0, 0.0, 0.2263], ["Si", 0.1667, 0.3333, 0.2263], ["Si", 0.3333, 0.6667, 0.2263], ["Si", 0.3333, 0.1667, 0.2263], ["Si", 0.5, 0.5, 0.2263], ["Si", 0.6667, 0.8333, 0.2263], ["Si", 0.5, 1.0, 0.2263], ["Si", 0.6667, 0.3333, 0.2263], ["Si", 0.8333, 0.6667, 0.2263], ["Si", 0.8333, 0.1667, 0.2263], ["C", 0.1667, 0.6667, 0.2405], ["C", 0.3333, 0.0, 0.2405], ["C", 0.1667, 0.1667, 0.2405], ["C", 0.3333, 0.5, 0.2405], ["C", 0.5, 0.8333, 0.2405], ["C", 0.5, 0.3333, 0.2405], ["C", 0.6667, 0.6667, 0.2405], ["C", 0.8333, 0.0, 0.2405], ["C", 0.6667, 0.1667, 0.2405], ["C", 0.8333, 0.5, 0.2405], ["C", 0.0, 0.8333, 0.2405], ["C", 0.0, 0.3333, 0.2405], ["H", 0.1667, 0.6667, 0.2645], ["H", 0.3333, 0.0, 0.2645], ["H", 0.1667, 0.1667, 0.2645], ["H", 0.3333, 0.5, 0.2645], ["H", 0.5, 0.8333, 0.2645], ["H", 0.5, 0.3333, 0.2645], ["H", 0.6667, 0.6667, 0.2645], ["H", 0.8333, 0.0, 0.2645], ["H", 0.6667, 0.1667, 0.2645], ["H", 0.8333, 0.5, 0.2645], ["H", 0.0, 0.8333, 0.2645], ["H", 0.0, 0.3333, 0.2645], ["Zr", 0.3987, 0.8515, 0.8726], ["Zr", 0.4245, 0.6302, 0.7443], ["O", 0.1116, 0.6778, 0.7032], ["O", 0.0738, 0.2973, 0.8587], ["O", 0.6694, 0.8602, 0.9592], ["O", 0.3916, 0.2637, 0.7198], ["O", 0.6613, 0.571, 0.8501], ["O", 0.3237, 0.6615, 0.6542], ["O", 0.0283, 0.0252, 0.9628], ["O", 0.9602, 0.789, 0.8323], ["O", 0.7198, 0.905, 0.7745], ["Zr", 0.2539, 0.4787, 0.8695], ["O", 0.0127, 0.174, 0.9128], ["Zr", 0.5461, 0.8705, 0.8016], ["O", 0.8801, 0.9153, 0.8811], ["O", 0.238, 0.1007, 0.8316], ["Zr", 0.1381, 0.6133, 0.8031], ["O", 0.7964, 0.1791, 0.8352], ["O", 0.2762, 0.802, 0.9114], ["O", 0.6481, 0.1598, 0.7151], ["O", 0.5172, 0.495, 0.9627], ["O", 0.1171, 0.1958, 0.7107], ["Zr", 0.8687, 0.8721, 0.8019], ["O", 0.2699, 0.4812, 0.7095], ["O", 0.8673, 0.7429, 0.7128], ["O", 0.2372, 0.6402, 0.845], ["O", 0.8917, 0.2086, 0.7598], ["Ca", 0.552, 0.2465, 0.7516], ["O", 0.0664, 0.3956, 0.7938], ["O", 0.0149, 0.7659, 0.8968], ["Ca", 0.5389, 0.868, 0.6813], ["O", 0.496, 0.0084, 0.9629], ["O", 0.9617, 0.0389, 0.8323], ["O", 0.33, 0.825, 0.7948], ["O", 0.3143, 0.3961, 0.9067], ["O", 0.1539, 0.3305, 0.6547], ["O", 0.974, 0.3463, 0.7032], ["O", 0.3215, 0.6699, 0.9629], ["O", 0.9983, 0.4978, 0.9631], ["Zr", 0.1476, 0.5364, 0.6811], ["Ca", 0.1543, 0.2435, 0.8139], ["O", 0.858, 0.6772, 0.6525], ["O", 0.2586, 0.9032, 0.8536], ["Zr", 0.77, 0.3165, 0.6863], ["O", 0.1721, 0.8372, 0.6504], ["Ca", 0.8752, 0.5778, 0.8621], ["O", 0.7891, 0.0003, 0.7051], ["O", 0.6696, 0.7957, 0.6548], ["O", 0.7378, 0.4684, 0.7072], ["O", 0.8531, 0.4923, 0.9135], ["Zr", 0.3327, 0.3301, 0.6853], ["Zr", 0.073, 0.6602, 0.9265], ["O", 0.2315, 0.3063, 0.7644], ["Zr", 0.9561, 0.1294, 0.6805], ["Zr", 0.6561, 0.0396, 0.9297], ["O", 0.4951, 0.0482, 0.9049], ["Zr", 0.5441, 0.4981, 0.8131], ["O", 0.801, 0.2099, 0.9042], ["O", 0.3583, 0.4408, 0.8353], ["O", 0.4742, 0.6378, 0.7874], ["O", 0.0408, 0.6905, 0.7707], ["Zr", 0.8496, 0.6034, 0.752], ["O", 0.1483, 0.3331, 0.9626], ["O", 0.9842, 0.4866, 0.6517], ["Ca", 0.2561, 0.8299, 0.7453], ["O", 0.5526, 0.6017, 0.7153], ["Zr", 0.6666, 0.7474, 0.8726], ["O", 0.0006, 0.9945, 0.6548], ["Zr", 0.6991, 0.5003, 0.9372], ["O", 0.1152, 0.507, 0.9067], ["O", 0.3272, 0.0595, 0.7702], ["O", 0.3304, 0.1627, 0.962], ["O", 0.5123, 0.0102, 0.6527], ["O", 0.4477, 0.6799, 0.8809], ["Zr", 0.0864, 0.9416, 0.8612], ["O", 0.3242, 0.1909, 0.6538], ["O", 0.6689, 0.3367, 0.6512], ["O", 0.163, 0.8309, 0.9616], ["O", 0.0227, 0.9924, 0.7724], ["O", 0.6063, 0.0796, 0.7806], ["Zr", 0.0972, 0.3625, 0.7459], ["O", 0.6616, 0.3314, 0.9637], ["Zr", 0.842, 0.3026, 0.7994], ["Zr", 0.3798, 0.0535, 0.8146], ["O", 0.7411, 0.6439, 0.7838], ["O", 0.4837, 0.8344, 0.734], ["O", 0.5154, 0.2993, 0.8055], ["O", 0.8227, 0.1728, 0.9628], ["O", 0.8317, 0.1806, 0.653], ["Zr", 0.6945, 0.6225, 0.6846], ["O", 0.5031, 0.4889, 0.6554], ["O", 0.2146, 0.5833, 0.7562], ["O", 0.5139, 0.9758, 0.8372], ["O", 0.8431, 0.6664, 0.9627], ["O", 0.6703, 0.8224, 0.8301], ["Zr", 0.3283, 0.9957, 0.9327], ["O", 0.9318, 0.4983, 0.8209], ["O", 0.7831, 0.4026, 0.7654], ["O", 0.6732, 0.6455, 0.9116], ["Ca", 0.8804, 0.8643, 0.9304], ["Zr", 0.884, 0.1182, 0.8679], ["Zr", 0.1953, 0.1087, 0.7456], ["O", 0.2127, 0.0599, 0.9064], ["Zr", 0.2015, 0.2176, 0.9312], ["O", 0.6536, 0.9245, 0.8944], ["Zr", 0.9713, 0.3314, 0.9311], ["Zr", 0.7103, 0.0413, 0.7434], ["O", 0.1735, 0.9569, 0.7152], ["Zr", 0.0503, 0.817, 0.6849], ["Ca", 0.4508, 0.6231, 0.9325]]}, "structure_after_r2scan": {"lattice_angstrom": [[9.228, 5.328, 0.0], [-9.228, 5.328, 0.0], [0.0, 0.0, 44.507]], "sites_fractional": [["Si", 0.9961, 0.497, 0.6148], ["Si", 0.1702, 0.8348, 0.6142], ["Si", 0.0003, 0.9977, 0.6165], ["Si", 0.1643, 0.3316, 0.6166], ["Si", 0.3331, 0.6665, 0.6166], ["Si", 0.3319, 0.1676, 0.6173], ["Si", 0.5011, 0.4958, 0.6172], ["Si", 0.6668, 0.824, 0.6181], ["Si", 0.5012, 0.0022, 0.6169], ["Si", 0.6655, 0.3316, 0.6148], ["Si", 0.8393, 0.667, 0.6153], ["Si", 0.8297, 0.1665, 0.6155], ["C", 0.1662, 0.6644, 0.6017], ["C", 0.3351, 0.0029, 0.6019], ["C", 0.1647, 0.1658, 0.6025], ["C", 0.334, 0.4984, 0.6034], ["C", 0.5017, 0.8315, 0.6033], ["C", 0.4985, 0.3314, 0.602], ["C", 0.6679, 0.6617, 0.6025], ["C", 0.8314, 0.997, 0.6036], ["C", 0.6665, 0.1665, 0.601], ["C", 0.8328, 0.4991, 0.6011], ["C", 0.0017, 0.8343, 0.6013], ["C", 0.9994, 0.3315, 0.6017], ["Si", 0.1667, 0.6661, 0.5592], ["Si", 0.334, 0.0013, 0.5595], ["Si", 0.1661, 0.1663, 0.5596], ["Si", 0.3336, 0.4996, 0.5599], ["Si", 0.5005, 0.8329, 0.5601], ["Si", 0.4994, 0.3328, 0.5595], ["Si", 0.6665, 0.6654, 0.5596], ["Si", 0.8325, 0.9991, 0.56], ["Si", 0.6665, 0.1664, 0.5591], ["Si", 0.8331, 0.4999, 0.5589], ["Si", 0.0002, 0.8338, 0.559], ["Si", 1.0, 0.3328, 0.5592], ["C", 0.1667, 0.5, 0.5451], ["C", 0.3333, 0.8333, 0.5451], ["C", 0.1667, 1.0, 0.5451], ["C", 0.3333, 0.3333, 0.5451], ["C", 0.5, 0.6667, 0.5451], ["C", 0.5, 0.1667, 0.5451], ["C", 0.6667, 0.5, 0.5451], ["C", 0.8333, 0.8333, 0.5451], ["C", 0.6667, 1.0, 0.5451], ["C", 0.8333, 0.3333, 0.5451], ["C", 0.0, 0.6667, 0.5451], ["C", 0.0, 0.1667, 0.5451], ["Si", 0.1667, 0.5, 0.5026], ["Si", 0.3333, 0.8333, 0.5026], ["Si", 0.1667, 1.0, 0.5026], ["Si", 0.3333, 0.3333, 0.5026], ["Si", 0.5, 0.6667, 0.5026], ["Si", 0.5, 0.1667, 0.5026], ["Si", 0.6667, 0.5, 0.5026], ["Si", 0.8333, 0.8333, 0.5026], ["Si", 0.6667, 1.0, 0.5026], ["Si", 0.8333, 0.3333, 0.5026], ["Si", 0.0, 0.6667, 0.5026], ["Si", 0.0, 0.1667, 0.5026], ["C", 0.1667, 0.6667, 0.4884], ["C", 0.3333, 0.0, 0.4884], ["C", 0.1667, 0.1667, 0.4884], ["C", 0.3333, 0.5, 0.4884], ["C", 0.5, 0.8333, 0.4884], ["C", 0.5, 0.3333, 0.4884], ["C", 0.6667, 0.6667, 0.4884], ["C", 0.8333, 0.0, 0.4884], ["C", 0.6667, 0.1667, 0.4884], ["C", 0.8333, 0.5, 0.4884], ["C", 0.0, 0.8333, 0.4884], ["C", 0.0, 0.3333, 0.4884], ["Si", 0.1667, 0.6667, 0.446], ["Si", 0.3333, 0.0, 0.446], ["Si", 0.1667, 0.1667, 0.446], ["Si", 0.3333, 0.5, 0.446], ["Si", 0.5, 0.8333, 0.446], ["Si", 0.5, 0.3333, 0.446], ["Si", 0.6667, 0.6667, 0.446], ["Si", 0.8333, 0.0, 0.446], ["Si", 0.6667, 0.1667, 0.446], ["Si", 0.8333, 0.5, 0.446], ["Si", 0.0, 0.8333, 0.446], ["Si", 0.0, 0.3333, 0.446], ["C", 1.0, 0.5, 0.432], ["C", 0.1667, 0.8333, 0.432], ["C", 0.0, 0.0, 0.432], ["C", 0.1667, 0.3333, 0.432], ["C", 0.3333, 0.6667, 0.432], ["C", 0.3333, 0.1667, 0.432], ["C", 0.5, 0.5, 0.432], ["C", 0.6667, 0.8333, 0.432], ["C", 0.5, 1.0, 0.432], ["C", 0.6667, 0.3333, 0.432], ["C", 0.8333, 0.6667, 0.432], ["C", 0.8333, 0.1667, 0.432], ["Si", 1.0, 0.5, 0.3894], ["Si", 0.1667, 0.8333, 0.3894], ["Si", 0.0, 0.0, 0.3894], ["Si", 0.1667, 0.3333, 0.3894], ["Si", 0.3333, 0.6667, 0.3894], ["Si", 0.3333, 0.1667, 0.3894], ["Si", 0.5, 0.5, 0.3894], ["Si", 0.6667, 0.8333, 0.3894], ["Si", 0.5, 1.0, 0.3894], ["Si", 0.6667, 0.3333, 0.3894], ["Si", 0.8333, 0.6667, 0.3894], ["Si", 0.8333, 0.1667, 0.3894], ["C", 0.1667, 0.6667, 0.3753], ["C", 0.3333, 0.0, 0.3753], ["C", 0.1667, 0.1667, 0.3753], ["C", 0.3333, 0.5, 0.3753], ["C", 0.5, 0.8333, 0.3753], ["C", 0.5, 0.3333, 0.3753], ["C", 0.6667, 0.6667, 0.3753], ["C", 0.8333, 0.0, 0.3753], ["C", 0.6667, 0.1667, 0.3753], ["C", 0.8333, 0.5, 0.3753], ["C", 0.0, 0.8333, 0.3753], ["C", 0.0, 0.3333, 0.3753], ["H", 0.1667, 0.6667, 0.3512], ["H", 0.3333, 0.0, 0.3512], ["H", 0.1667, 0.1667, 0.3512], ["H", 0.3333, 0.5, 0.3512], ["H", 0.5, 0.8333, 0.3512], ["H", 0.5, 0.3333, 0.3512], ["H", 0.6667, 0.6667, 0.3512], ["H", 0.8333, 0.0, 0.3512], ["H", 0.6667, 0.1667, 0.3512], ["H", 0.8333, 0.5, 0.3512], ["H", 0.0, 0.8333, 0.3512], ["H", 0.0, 0.3333, 0.3512], ["Si", 0.9993, 0.5004, 0.0003], ["Si", 0.1643, 0.8316, 0.9995], ["Si", 0.0054, 0.0064, 0.9989], ["Si", 0.1642, 0.3356, 0.9997], ["Si", 0.3309, 0.6682, 0.9986], ["Si", 0.3331, 0.1678, 0.9998], ["Si", 0.5017, 0.4992, 0.9995], ["Si", 0.6664, 0.8397, 0.9972], ["Si", 0.4983, 0.0002, 0.0005], ["Si", 0.6643, 0.3312, 0.0005], ["Si", 0.8349, 0.6686, 0.0004], ["Si", 0.8314, 0.1675, 0.0003], ["C", 0.1646, 0.667, 0.014], ["C", 0.331, 0.9996, 0.0134], ["C", 0.1689, 0.171, 0.0139], ["C", 0.3339, 0.501, 0.0129], ["C", 0.4997, 0.8345, 0.0134], ["C", 0.499, 0.3324, 0.0142], ["C", 0.6674, 0.6709, 0.0125], ["C", 0.8348, 0.0019, 0.0128], ["C", 0.6652, 0.166, 0.0143], ["C", 0.8322, 0.5003, 0.014], ["C", 0.0005, 0.8359, 0.0133], ["C", 0.9981, 0.3338, 0.0141], ["Si", 0.1663, 0.6668, 0.0564], ["Si", 0.3326, 0.9996, 0.0563], ["Si", 0.1673, 0.1677, 0.0564], ["Si", 0.3335, 0.5, 0.0559], ["Si", 0.5002, 0.8333, 0.056], ["Si", 0.4993, 0.3329, 0.0565], ["Si", 0.6667, 0.668, 0.0558], ["Si", 0.8333, 0.9999, 0.0559], ["Si", 0.6664, 0.1663, 0.0567], ["Si", 0.8332, 0.5, 0.0565], ["Si", 0.0001, 0.8337, 0.0562], ["Si", 0.9997, 0.3333, 0.0566], ["C", 0.1667, 0.5, 0.0706], ["C", 0.3333, 0.8333, 0.0706], ["C", 0.1667, 1.0, 0.0706], ["C", 0.3333, 0.3333, 0.0706], ["C", 0.5, 0.6667, 0.0706], ["C", 0.5, 0.1667, 0.0706], ["C", 0.6667, 0.5, 0.0706], ["C", 0.8333, 0.8333, 0.0706], ["C", 0.6667, 1.0, 0.0706], ["C", 0.8333, 0.3333, 0.0706], ["C", 0.0, 0.6667, 0.0706], ["C", 0.0, 0.1667, 0.0706], ["Si", 0.1667, 0.5, 0.1131], ["Si", 0.3333, 0.8333, 0.1131], ["Si", 0.1667, 1.0, 0.1131], ["Si", 0.3333, 0.3333, 0.1131], ["Si", 0.5, 0.6667, 0.1131], ["Si", 0.5, 0.1667, 0.1131], ["Si", 0.6667, 0.5, 0.1131], ["Si", 0.8333, 0.8333, 0.1131], ["Si", 0.6667, 1.0, 0.1131], ["Si", 0.8333, 0.3333, 0.1131], ["Si", 0.0, 0.6667, 0.1131], ["Si", 0.0, 0.1667, 0.1131], ["C", 0.1667, 0.6667, 0.1273], ["C", 0.3333, 0.0, 0.1273], ["C", 0.1667, 0.1667, 0.1273], ["C", 0.3333, 0.5, 0.1273], ["C", 0.5, 0.8333, 0.1273], ["C", 0.5, 0.3333, 0.1273], ["C", 0.6667, 0.6667, 0.1273], ["C", 0.8333, 0.0, 0.1273], ["C", 0.6667, 0.1667, 0.1273], ["C", 0.8333, 0.5, 0.1273], ["C", 0.0, 0.8333, 0.1273], ["C", 0.0, 0.3333, 0.1273], ["Si", 0.1667, 0.6667, 0.1697], ["Si", 0.3333, 0.0, 0.1697], ["Si", 0.1667, 0.1667, 0.1697], ["Si", 0.3333, 0.5, 0.1697], ["Si", 0.5, 0.8333, 0.1697], ["Si", 0.5, 0.3333, 0.1697], ["Si", 0.6667, 0.6667, 0.1697], ["Si", 0.8333, 0.0, 0.1697], ["Si", 0.6667, 0.1667, 0.1697], ["Si", 0.8333, 0.5, 0.1697], ["Si", 0.0, 0.8333, 0.1697], ["Si", 0.0, 0.3333, 0.1697], ["C", 1.0, 0.5, 0.1837], ["C", 0.1667, 0.8333, 0.1837], ["C", 0.0, 0.0, 0.1837], ["C", 0.1667, 0.3333, 0.1837], ["C", 0.3333, 0.6667, 0.1837], ["C", 0.3333, 0.1667, 0.1837], ["C", 0.5, 0.5, 0.1837], ["C", 0.6667, 0.8333, 0.1837], ["C", 0.5, 1.0, 0.1837], ["C", 0.6667, 0.3333, 0.1837], ["C", 0.8333, 0.6667, 0.1837], ["C", 0.8333, 0.1667, 0.1837], ["Si", 1.0, 0.5, 0.2263], ["Si", 0.1667, 0.8333, 0.2263], ["Si", 0.0, 0.0, 0.2263], ["Si", 0.1667, 0.3333, 0.2263], ["Si", 0.3333, 0.6667, 0.2263], ["Si", 0.3333, 0.1667, 0.2263], ["Si", 0.5, 0.5, 0.2263], ["Si", 0.6667, 0.8333, 0.2263], ["Si", 0.5, 1.0, 0.2263], ["Si", 0.6667, 0.3333, 0.2263], ["Si", 0.8333, 0.6667, 0.2263], ["Si", 0.8333, 0.1667, 0.2263], ["C", 0.1667, 0.6667, 0.2405], ["C", 0.3333, 0.0, 0.2405], ["C", 0.1667, 0.1667, 0.2405], ["C", 0.3333, 0.5, 0.2405], ["C", 0.5, 0.8333, 0.2405], ["C", 0.5, 0.3333, 0.2405], ["C", 0.6667, 0.6667, 0.2405], ["C", 0.8333, 0.0, 0.2405], ["C", 0.6667, 0.1667, 0.2405], ["C", 0.8333, 0.5, 0.2405], ["C", 0.0, 0.8333, 0.2405], ["C", 0.0, 0.3333, 0.2405], ["H", 0.1667, 0.6667, 0.2645], ["H", 0.3333, 0.0, 0.2645], ["H", 0.1667, 0.1667, 0.2645], ["H", 0.3333, 0.5, 0.2645], ["H", 0.5, 0.8333, 0.2645], ["H", 0.5, 0.3333, 0.2645], ["H", 0.6667, 0.6667, 0.2645], ["H", 0.8333, 0.0, 0.2645], ["H", 0.6667, 0.1667, 0.2645], ["H", 0.8333, 0.5, 0.2645], ["H", 0.0, 0.8333, 0.2645], ["H", 0.0, 0.3333, 0.2645], ["Zr", 0.3805, 0.8381, 0.8711], ["Zr", 0.4285, 0.6286, 0.7444], ["O", 0.1129, 0.672, 0.7034], ["O", 0.0726, 0.2926, 0.8594], ["O", 0.6683, 0.8583, 0.9598], ["O", 0.3919, 0.2573, 0.7197], ["O", 0.6623, 0.5696, 0.8495], ["O", 0.3231, 0.6612, 0.654], ["O", 0.0263, 0.0212, 0.9627], ["O", 0.9603, 0.7835, 0.8315], ["O", 0.7214, 0.9037, 0.7747], ["Zr", 0.2527, 0.4717, 0.87], ["O", 0.0069, 0.1651, 0.9131], ["Zr", 0.55, 0.8738, 0.8021], ["O", 0.8804, 0.9064, 0.8803], ["O", 0.2433, 0.1035, 0.8332], ["Zr", 0.1389, 0.6089, 0.8026], ["O", 0.7998, 0.1695, 0.8343], ["O", 0.2703, 0.7987, 0.9109], ["O", 0.6525, 0.1574, 0.7149], ["O", 0.518, 0.4946, 0.9629], ["O", 0.1195, 0.1933, 0.7109], ["Zr", 0.8681, 0.8674, 0.8021], ["O", 0.2722, 0.4797, 0.7097], ["O", 0.8671, 0.7415, 0.7126], ["O", 0.2359, 0.6353, 0.8454], ["O", 0.8952, 0.2052, 0.7594], ["Ca", 0.5519, 0.2402, 0.7512], ["O", 0.0676, 0.3917, 0.7934], ["O", 0.013, 0.7618, 0.8962], ["Ca", 0.5387, 0.8732, 0.681], ["O", 0.4962, 0.0072, 0.9631], ["O", 0.967, 0.0338, 0.8328], ["O", 0.3339, 0.8184, 0.7945], ["O", 0.3095, 0.3896, 0.9071], ["O", 0.1565, 0.3318, 0.6548], ["O", 0.9761, 0.3418, 0.7027], ["O", 0.3229, 0.6699, 0.963], ["O", 0.9978, 0.495, 0.9631], ["Zr", 0.15, 0.5313, 0.6807], ["Ca", 0.1544, 0.2398, 0.8143], ["O", 0.8575, 0.6761, 0.6525], ["O", 0.2481, 0.8915, 0.8512], ["Zr", 0.7724, 0.3169, 0.6859], ["O", 0.1723, 0.8378, 0.6504], ["Ca", 0.8742, 0.5726, 0.8618], ["O", 0.7918, 0.996, 0.7051], ["O", 0.6666, 0.795, 0.6549], ["O", 0.744, 0.4692, 0.7069], ["O", 0.8521, 0.4901, 0.9138], ["Zr", 0.3365, 0.3281, 0.6853], ["Zr", 0.0686, 0.6575, 0.9266], ["O", 0.2326, 0.3004, 0.7648], ["Zr", 0.9581, 0.1293, 0.6805], ["Zr", 0.6571, 0.0371, 0.9301], ["O", 0.4936, 0.0367, 0.9049], ["Zr", 0.5433, 0.4947, 0.813], ["O", 0.8004, 0.2087, 0.9041], ["O", 0.3583, 0.438, 0.8357], ["O", 0.4787, 0.6348, 0.7874], ["O", 0.0419, 0.6847, 0.7705], ["Zr", 0.8496, 0.5984, 0.7516], ["O", 0.1477, 0.33, 0.9625], ["O", 0.9851, 0.4866, 0.6519], ["Ca", 0.2587, 0.8252, 0.7454], ["O", 0.5506, 0.5871, 0.716], ["Zr", 0.6637, 0.7429, 0.8729], ["O", 0.9994, 0.9967, 0.6544], ["Zr", 0.697, 0.498, 0.9375], ["O", 0.1141, 0.5048, 0.9068], ["O", 0.3271, 0.0545, 0.7703], ["O", 0.329, 0.1603, 0.962], ["O", 0.5093, 0.0116, 0.6525], ["O", 0.4469, 0.6803, 0.8815], ["Zr", 0.082, 0.9366, 0.8608], ["O", 0.3251, 0.1894, 0.6538], ["O", 0.6691, 0.3354, 0.6513], ["O", 0.163, 0.8289, 0.9617], ["O", 0.0228, 0.987, 0.7725], ["O", 0.6116, 0.0798, 0.7807], ["Zr", 0.1016, 0.3589, 0.746], ["O", 0.6613, 0.3304, 0.9637], ["Zr", 0.8425, 0.297, 0.799], ["Zr", 0.3801, 0.0543, 0.815], ["O", 0.7437, 0.6409, 0.7833], ["O", 0.4887, 0.8325, 0.7335], ["O", 0.5146, 0.2952, 0.8054], ["O", 0.8229, 0.1717, 0.9629], ["O", 0.8312, 0.1772, 0.653], ["Zr", 0.6952, 0.6279, 0.6843], ["O", 0.5041, 0.4886, 0.6554], ["O", 0.2196, 0.5801, 0.7566], ["O", 0.5101, 0.9747, 0.8379], ["O", 0.8419, 0.6654, 0.9625], ["O", 0.6723, 0.8243, 0.8306], ["Zr", 0.3294, 0.9918, 0.9331], ["O", 0.9329, 0.4912, 0.821], ["O", 0.7817, 0.3981, 0.7655], ["O", 0.6692, 0.6404, 0.9114], ["Ca", 0.8712, 0.8639, 0.9306], ["Zr", 0.8809, 0.1097, 0.8686], ["Zr", 0.1948, 0.1028, 0.7455], ["O", 0.2145, 0.0563, 0.9065], ["Zr", 0.1957, 0.208, 0.9315], ["O", 0.6727, 0.9253, 0.8963], ["Zr", 0.9705, 0.3294, 0.9312], ["Zr", 0.7139, 0.038, 0.743], ["O", 0.1739, 0.9504, 0.7154], ["Zr", 0.0515, 0.8091, 0.6853], ["Ca", 0.4457, 0.6164, 0.9328]]}, "definitions": "The barrier for holes is the channel's valence edge less the insulator's, and that for electrons is the insulator's conduction edge less the channel's. By our own rule, the glass's valence edge passes over one filled level for every 20 anions, which in oxides usually puts it 0.2 to 0.7 eV under the highest, and with nitrogen can put it further. Its conduction edge passes over up to as many empty levels that are spread over fewer than ten atoms.", "run_times": ["r²SCAN and HSE06 on the channel's crystal (8 atoms): 8 s on 16 vCPUs (Intel Xeon).", "melt, quench and vibrations of the glass with PET-MAD, 6 runs (98 atoms): 1,842 to 2,009 s each on 4 vCPUs (AMD EPYC).", "r²SCAN relaxation of the glass in the DFT code, 6 runs (98 atoms): 168 to 707 s each on 16 vCPUs (AMD EPYC, Intel Xeon).", "levels of the glass in the DFT code, once with HSE06 and twice with dielectric-dependent PBE0, 6 runs (98 atoms): 200 to 255 s each on 16 vCPUs (AMD EPYC).", "melt and quench of the insulator on the channel with PET-MAD, 10 runs (278 atoms): 494 to 1,716 s each on 16 vCPUs (AMD EPYC, Intel Xeon).", "r²SCAN relaxation of the stack in the DFT code, 10 runs (374 atoms): 199 to 509 s each on 16 vCPUs (Intel Xeon)."]}